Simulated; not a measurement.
{"formula": "UPu4O10", "space_group": "I4/m", "property": "magnetic ground state among collinear orders", "method": {"name": "r²SCAN", "program": "dft", "known_error": "On compounds of Ce, Yb and the actinides in our tests, it told rightly whether a magnet has a net moment or is an antiferromagnet in 29 of 41, and gave moments to 30 of 43 that have no magnetic order."}, "notes": ["The moments are spins alone, and a site's is that within a sphere whose radius is about 0.4 of its atom's shortest bond.", "A label such as O1 counts that element's sites, in the structure's order.", "The values with spin–orbit coupling rest on a further run, with no atom moved and the spins started along c. All the others leave it out. A small change in an actinide's spin doesn't show that the coupling matters little.", "The polarisation is averaged over about 0.1 eV.", "A partly filled 5f shell has several states in r²SCAN, and a calculation can end in one that is up to 0.1 eV per atom above the lowest, with another gap and another ranking of the magnetic orders.", "The moments on uranium and plutonium are the spins alone, without the orbital moment, which opposes the spin and is usually as large or larger. The real moments on uranium and plutonium, and their order, may be quite different, or they may vanish.", "r²SCAN can give a metal moments that are too large, or that the real one lacks, and can choose the wrong order."], "caution": "Some of these results are doubtful; see the notes after them.", "values": {"magnetic_order": "ferromagnetic", "kind_of_order_is_decided_in_this_method": false, "net_moment_μB_per_formula_unit": 18.0, "magnetisation_T": 1.06, "site_moments_μB": {"U": 1.24, "Pu": 3.79, "O1": -0.05, "O2": -0.04}, "spin_polarisation_at_fermi_level_percent": 100, "whole_band_gap_of_the_insulating_spin_eV": 3.65, "with_spin_orbit": {"sizes_of_spin_moments_μB": {"U": 1.02, "Pu": 3.65}, "net_spin_moment_μB_per_formula_unit": 17.25}, "without_it_on_the_same_k_points": {"sizes_of_spin_moments_μB": {"U": 1.16, "Pu": 3.82}, "net_spin_moment_μB_per_formula_unit": 18.0}, "list_of_orders": [{"order": "parallel spins", "energy_meV_per_magnetic_atom": 0}, {"order": "spins opposed in 3/7 of the Pu–Pu pairs at 3.81 Å and none of the Pu–U pairs at 3.83 Å", "energy_meV_per_magnetic_atom": 1.2}, {"order": "spins opposed in 4/7 of the Pu–Pu pairs at 3.81 Å and half of the Pu–U pairs at 3.83 Å", "energy_meV_per_magnetic_atom": 14.5}]}, "structure": {"cell": {"a": 8.55, "c": 5.404}, "sites": [["U", "2a", 0, 0, 0], ["Pu", "8h", 0.1989, 0.4006, 0], ["O", "4d", 0, 0.5, 0.25], ["O", "16i", 0.0979, 0.198, 0.2451]], "relaxed_in": "r²SCAN", "starting_structure": "a calculated one from the Alexandria database"}, "ground_state": {"method": "r²SCAN", "program": "dft", "energy_above_hull_meV_per_atom": 5}, "notes_on_the_results": {"notes": ["By their coarse meshes of k-points, the list's energies can be several meV off.", "The magnetic order is undecided, since the lowest states are too close to rank with confidence. One of them has opposed spins and no net moment, and the values are for another.", "This is the lowest state found from 15 collinear starts. The list's distances and energies, per U or Pu atom, are from rougher runs with fewer k-points, on the structure to which parallel spins first relaxed. With the two compared states relaxed and with the full k-points, the best other state lies 1.6 meV per U or Pu atom higher. The best other state turns over less often than the simplest orders do, as with two layers up and two down, or unevenly, as with one spin in four. Against parallel spins, the lowest of the simplest lies at +16.5 meV per U or Pu atom in the rougher runs. The list leaves out further states, from +16.1 up.", "Parallel spins gain 14.3 meV per U or Pu atom by a distortion that changes the crystal's symmetry, to which an opposed order led, and the comparison allows for that. Much of that gain may come from another filling of the f orbitals, and not from the atoms' moves.", "A distortion to a lower symmetry shifts atoms by up to 0.03 Å, which is averaged out in the structure that is given. Before that averaging, Pu has 8 O at 2.33 to 2.40 Å.", "The ground state's Fermi level lies about 0.2 eV above a gap of about 0.5 eV, with 2 electrons between them for every 15 atoms. It is a half-metal, with its gap in the minority spin. r²SCAN puts the filled 5f levels of uranium and plutonium too high and the empty ones too low, which can close a gap, and then makes its magnetic order and spin polarisation unreliable. Such salts are usually insulators, so the real crystal may well have a gap.", "Spin–orbit coupling takes the ground state's density of states at the Fermi level from 0.54 to 0.67 per eV per atom."]}}